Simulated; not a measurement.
{"formula": "Ba5Zn4Ga", "space_group": "P4/mmm", "property": "Bader charges", "method": {"name": "r²SCAN, with Bader's analysis of the density", "program": "our DFT code", "known_error": "In our tests on over 100 crystals, our DFT code's and VASP's mean charges of an element differed by 0.01 e in the median, and by about 0.3 e at most, in perchlorates, where our DFT code's match a calculation with all the electrons."}, "notes": ["A Bader charge is not an oxidation state: in a salt it's usually smaller, and in an alloy it also counts how the atoms share the space.", "Our own script averages the atoms' charges, and gives any maximum of the density on a bond between two like atoms of a non-metal or metalloid to those atoms.", "Electrons between the atoms, as in an electride, count as an atom's unless the density has a maximum there."], "values": {"mean_charges_e": {"Ba": 1.05, "Zn": -1.02, "Ga": -1.19}, "mean_basin_volumes_Å3": {"Ba": 31.0, "Zn": 36.3, "Ga": 38.2}}, "structure": {"cell": {"a": 4.072, "c": 20.402}, "sites": [["Ba", "1a", 0, 0, 0], ["Ba", "2g", 0, 0, 0.2002], ["Ba", "2g", 0, 0, 0.4014], ["Zn", "2h", 0.5, 0.5, 0.0985], ["Zn", "2h", 0.5, 0.5, 0.2996], ["Ga", "1d", 0.5, 0.5, 0.5]], "relaxed_in": "r²SCAN", "starting_structure": "a calculated one from the Alexandria database"}, "ground_state": {"method": "r²SCAN", "program": "our DFT code", "energy_above_hull_meV_per_atom": 51, "magnetic_order": "none"}, "run_times": {"this_property": ["Our DFT code, r²SCAN single point with Bader charges (10 atoms, 288 k-points): 43 s on 4 vCPUs (Intel Xeon)."]}}